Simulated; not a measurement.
{"formula": "CsV2SbO8", "space_group": "P-3", "property": "Bader charges", "method": {"name": "r²SCAN, with Bader's analysis of the density", "program": "our DFT code", "known_error": "In our tests on over 100 crystals, our DFT code's and VASP's mean charges of an element differed by 0.01 e in the median, and by about 0.3 e at most, in perchlorates, where our DFT code's match a calculation with all the electrons."}, "notes": ["Sites are numbered by element in the order of the structure's list, and are given only where an element's atoms differ by 0.05 e or more.", "A Bader charge is not an oxidation state: in a salt it's usually smaller, and in an alloy it also counts how the atoms share the space.", "Our own script averages the atoms' charges, and gives any maximum of the density on a bond between two like atoms of a non-metal or metalloid to those atoms.", "The values leave out spin–orbit coupling.", "The remaining notes are on the crystal's structure and ground state.", "In a chromate or an alkali metal's vanadate, the gap in r²SCAN can be too wide, as four were by 15 to 23% in our tests."], "structure": {"cell": {"a": 5.348, "c": 8.434}, "sites": [["Cs", "1a", 0, 0, 0], ["V", "2d", "1/3", "2/3", 0.3004], ["Sb", "1b", 0, 0, 0.5], ["O", "2d", "1/3", "2/3", 0.1092], ["O", "6g", 0.067, 0.3238, 0.3619]], "relaxed_in": "r²SCAN", "starting_structure": "a calculated one from the Alexandria database"}, "values": {"mean_charges_e": {"Cs": 0.92, "V": 2.29, "Sb": 3.2, "O": -1.09}, "charges_of_unlike_sites_e": {"O1": -0.89, "O2": -1.15}, "mean_basin_volumes_Å3": {"Cs": 35.8, "V": 7.8, "Sb": 8.7, "O": 17.4}}, "ground_state": {"method": "r²SCAN", "program": "our DFT code", "energy_above_hull_meV_per_atom": 6, "magnetic_order": "none"}, "notes_on_the_results": {"notes": ["The basins leave out 5% of the cell, where the density is under 0.001 electrons per bohr³.", "The remaining notes are on the crystal's structure and ground state.", "The crystal lies 6 meV per atom above another structure of this formula, one built by analogy with a form of KV₂SbO₈, in space group C2/m."]}, "run_times": {"this_property": ["Our DFT code, r²SCAN single point with Bader charges (12 atoms, 192 k-points): 26 s on 4 vCPUs (Intel Xeon)."]}}